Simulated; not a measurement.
{"formula": "AgAuTe4", "space_group": "P2/c", "property": "surface energy and work function", "of": {"face": "(0 1 0)", "termination": "Ag, with 2 Te at 0.54 Å beneath it as cut"}, "method": {"name": "r²SCAN+rVV10 on a slab", "program": "dft", "known_error": "In our r²SCAN tests, work functions were 0.2 eV too low on average and up to 0.7 (37 faces of 16 crystals), and five elements' mean surface energies within 21% of measurement; compounds' are untested."}, "notes": ["The surface stress is rough: in our test on one face of a metal, it went from 0.8 to 1.9 N/m with the mesh and the thickness.", "The cut isn't flat, but goes round some atoms.", "The cut breaks 5.3 Ag–Te (2.93 Å) bonds per nm², besides 5.3 Au–Te (3.37 Å) contacts, for the two new faces together.", "The slab is bare and stoichiometric. A learned potential (PET-OMat) chose its cut and starting positions, from which r²SCAN+rVV10 relaxed it. A reconstruction may have been missed, and no other thickness was tried.", "The values leave out spin–orbit coupling.", "The remaining notes are on the crystal's structure and ground state.", "r²SCAN+rVV10 puts Cu's and Ag's filled d levels too high, so such a compound's gap is typically 0.6 to 1.1 eV too narrow, and can close."], "caution": "Some of these results are doubtful; see the notes after them.", "values": {"surface_energy_J_per_m2": 0.36, "work_function_eV": null, "tensile_surface_stress_averaged_over_directions_N_per_m": 0.0, "outer_atoms_move_out_from_slab_middle_A": {"Ag": -0.75}}, "structure": {"cell": {"a": 8.928, "b": 4.51, "c": 10.204, "beta": 124.06}, "sites": [["Ag", "2e", 0, 0.0196, 0.25], ["Au", "2b", 0.5, 0.5, 0], ["Te", "4g", 0.2036, 0.4686, 0.2046], ["Te", "4g", 0.3071, 0.0992, 0.0453]], "relaxed_in": "r²SCAN+rVV10", "starting_structure": "a measured one from the Crystallography Open Database", "slab": {"atoms": 36, "thickness_A": 13.5, "surface_cell": {"a": 8.93, "b": 9.04, "gamma": 69.2}}}, "ground_state": {"method": "r²SCAN+rVV10", "program": "dft", "energy_above_hull_meV_per_atom": 0, "magnetic_order": "none"}, "notes_on_the_results": {"notes": ["The crystal has next to no gap, but the slab has one of 0.21 eV, and its Fermi level is taken at the middle of that. So its levels are unreliable, and aren't given as values.", "The atoms of so soft a crystal can stay where the learned potential left them, with forces under the limit, so the outer atoms' moves are unsure."]}, "run_times": {"this_property": ["The learned potential PET-OMat, first guess at the structure, which DFT may not use (12 atoms): 9 s on 4 vCPUs (Intel Xeon).", "The learned potential PET-OMat, screening and relaxations of candidate slabs, 3 runs (at most 112 atoms): from 47 s (1 face) to 4.4 min (14 faces) on 16 vCPUs (AMD EPYC), summing to 6.0 min.", "r²SCAN+rVV10 relaxation in a fixed cell, 3 runs (cell with vacuum): from 76 s (36 atoms, 20 k-points, 6 steps) to 2.3 min (48 atoms, 12 k-points, 7 steps) on 16 vCPUs (Intel Xeon), summing to 5.5 min.", "r²SCAN+rVV10 single point, 4 runs: from 61 s (12 atoms, 630 k-points) to 5.2 min (36 atoms, 42 k-points, cell with vacuum) on 4 vCPUs (Intel Xeon), summing to 12 min.", "r²SCAN+rVV10 single point (48 atoms, 30 k-points, cell with vacuum): 2.1 min on 16 vCPUs (Intel Xeon).", "r²SCAN+rVV10 single point (48 atoms, 36 k-points, cell with vacuum): 5 s on one H100 GPU.", "r²SCAN+rVV10 single point with band energies (36 atoms, 42 k-points, bands at 17 k-points, cell with vacuum): 55 s on 16 vCPUs (AMD EPYC).", "Together these used 4.7 vCPU-hours and 5 s of an H100.", "These runs were for 3 cuts of its faces together."]}}